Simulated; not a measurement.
{"formula": "PdPt5P", "space_group": "P4/mmm", "property": "electric field gradients and quadrupole couplings", "method": {"name": "r²SCAN", "program": "dft", "known_error": "In our tests on 74 crystals, 83 quadrupole couplings of various elements lay typically 10% from the measured ones, and within 25% four times in five, though small ones can be far off."}, "notes": ["The gradients are for atoms at rest. Vzz is the tensor's principal value of largest size. A site's number counts its element's sites in the structure's order.", "Spin–orbit coupling is left out, which can move the gradients at and beside Pt. In our tests it moved some heavy elements' by next to nothing, and Bi's in Bi₂Se₃ by over half."], "values": {"sites": {"Pd": {"Vzz_1e21_V_per_m2": null}, "Pt1": {"Vzz_1e21_V_per_m2": null}, "Pt2": {"Vzz_1e21_V_per_m2": null}, "P": {"Vzz_1e21_V_per_m2": 0.81, "asymmetry": 0.0, "Vzz_axis": "along c"}}}, "structure": {"cell": {"a": 3.898, "c": 7.026}, "sites": [["Pd", "1a", 0, 0, 0], ["Pt", "1c", 0.5, 0.5, 0], ["Pt", "4i", 0, 0.5, 0.2968], ["P", "1b", 0, 0, 0.5]], "relaxed_in": "r²SCAN", "starting_structure": "a calculated one from the Alexandria database"}, "ground_state": {"method": "r²SCAN", "program": "dft", "energy_above_hull_meV_per_atom": 23, "magnetic_order": "none"}, "notes_on_the_results": {"notes": ["In 10²¹ V/m², Vzz comes out as +2.34 (asymmetry 0.00) at Pd, −1.39 (asymmetry 0.00) at Pt1 and −8.55 (asymmetry 0.77) at Pt2. That isn't given as a value, since it's what is left of large parts that cancel, on which our codes have disagreed.", "By Löwdin's projections, P's p orbital along the axis of Vzz holds 1.12 electrons, and the two across it 1.15 each on average. These counts move charge from anions to cations, so they compare only between sites with like neighbours, and to about 0.03 electron. In our tests an imbalance of under 0.2 electron followed the gradient poorly."]}, "run_times": {"this_property": ["r²SCAN single point with electric field gradients (7 atoms, 3,600 k-points): 13 s on 16 vCPUs (AMD EPYC).", "r²SCAN single point with electric field gradients (7 atoms, 1,728 k-points): 15 s on 4 vCPUs (AMD EPYC).", "r²SCAN single point (7 atoms, 810 k-points): 11 s on 4 vCPUs (AMD EPYC).", "Together these used 5.2 vCPU-minutes."]}}